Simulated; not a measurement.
{"molecule": "Si(SH)2", "what": "The cross section and rate for the ionisation of bis(sulfanyl)silicon by electrons, with its polarisability, in the gas", "formula": "H2S2Si", "ligands": {"SH": "sulfanyl"}, "about": "Each species is calculated as one molecule in vacuum, in its lowest form found. Molecules are chosen to fill series, and some have never been made.", "series": ["The ions of M(SH)2, in the gas", "The ions of Si(SH)X, in the gas", "The ions of SiX2, in the gas", "The ions of SiH₂₋ₙ(SH)ₙ, in the gas", "The ions of SiMe₂₋ₙ(SH)ₙ, in the gas", "The ions of SiF₂₋ₙ(SH)ₙ, in the gas", "The ions of SiCl₂₋ₙ(SH)ₙ, in the gas", "The ions of Si(SH)ₙ, in the gas"], "method": {"structure": "The lowest form found of the neutral, a singlet, from starts that the learned potential OrbMol-v2 proposed. It was relaxed in ωB97X-D3(BJ), in PySCF.", "cross_section": "The binary-encounter-Bethe (BEB) model of Kim and Rudd (Phys. Rev. A 50, 3954), a formula with no fitted constant, on the binding and kinetic energies of Hartree–Fock orbitals from PySCF 2.15.1. Those are in def2-TZVP. The level with the largest share (95%) of the orbital that ωB97X-D3(BJ)'s ion lacks is moved to ωB97M-V's vertical ionisation energy, as is any that lies above that, and the others keep Hartree–Fock's energies, which are often too deep. The rates depend strongly on those levels, so they're rougher than the peak. It's the total over all the ions that a collision gives, but leaves out excitation followed by autoionisation. Orbitals of like energies are listed together. Atoms beyond Ne have that basis uncontracted, and SBKJC core potentials, after Huo and Kim (Chem. Phys. Lett. 319, 576). Ionisation from those cores is left out.", "on_G₀W₀'s_levels": "The same sum, on ωB97X-D3(BJ)'s orbitals in that basis, with their binding energies from PySCF's G₀W₀ (density-fitted, by analytic continuation), and with no level moved. Each estimates a band of the photoelectron spectrum, without spin–orbit coupling, though beyond about 20 eV a real band often breaks up into satellites. Levels that DFT puts deeper than 40 eV only keep DFT's energies, and are marked so. A level's make-up is Löwdin's, in the free atoms' orbitals.", "dipole_and_polarisability": "ωB97M-V without its VV10 term, in PySCF, with all electrons in x2c-TZVPPall and diffuse functions. The polarisability is the electronic part alone, from the dipole in small static fields."}, "checks_against_measurements": ["On 13 measured peak cross sections of main-group molecules (etchants, CO2 and halides of Si, Ga, Ge and Sn), BEB on Hartree–Fock's levels is off by a mean of 1.54 Å² (20.6%), and it misses the limits that were set beforehand (20% in values, 50% in their differences, and 85% of those with the right sign). Its mean signed error is -9.8%, and its largest is 3.71 Å². Its differences between related molecules are 38% off, and 10 of the 11 that are clearly not zero have the right sign. On those 13, BEB on G₀W₀'s levels is off by 22.7%, and misses the limits too. On 7 more (alcohols, oxides of nitrogen and C2H2), which are too few to judge, the two are off by 12.5% and 20.6%, or 16.1% and 19.5% with a rough value for SiMe4.", "The rates, and the cross sections away from the peak, aren't checked.", "On 240 measured photoelectron bands up to 20 eV, of 50 small closed-shell molecules with no metal (matched in order), G₀W₀ is off by a mean of 0.24 eV (1.6%) and at most 1.0 eV, which passes the limit of 3% that was set beforehand. On 58 measured first bands of closed shells, many with heavy atoms, G₀W₀ is off by a mean of 0.15 eV (1.3%) and at most 0.5 eV, which passes the limit of 3% that was set beforehand. Radicals' aren't checked.", "On 16 measured polarisabilities (of hydrides, halides, three metallocenes and OsO4), ωB97M-V is off by a mean of 0.31 Å³ (3.6%), which passes the limit of 6% that was set beforehand, as do its trends. It had no case like this one, so this counts as unchecked."], "vertical_ionisation_energy_eV": {"ωB97M-V": 9.08, "PBE0-D3(BJ)": 8.93, "r²SCAN-D4": 8.82, "B2GP-PLYP-D3(BJ)": 8.97, "CCSD(T)": 9.09}, "Hartree–Fock_orbitals_[binding_eV,kinetic_eV,electrons]": [[9.2, 14.7, 2, "moved to the ionisation energy"], [10.3, 18.4, 2], [11.6, 15.4, 2], [12.5, 18.6, 2], [14.4, 20.1, 2], [14.9, 14.8, 2], [17.7, 15.1, 2], [26.2, 12.3, 2], [27.3, 10.3, 2]], "BEB_cross_section_Å²": {"10 eV": 0.231, "12 eV": 1.07, "15 eV": 2.85, "20 eV": 5.78, "30 eV": 9.2, "50 eV": 11.3, "70 eV": 11.3, "100 eV": 10.5, "200 eV": 7.69, "500 eV": 4.25, "1000 eV": 2.51}, "its_peak": {"eV": 58, "Å²": 11.4}, "BEB_rate_coefficient_for_Maxwellian_electrons_m³_per_s": {"kT = 2 eV": {"value": 5.4e-16, "with_the_methods'_highest_and_lowest_ionisation_energies": [5.4e-16, 6e-16]}, "kT = 3 eV": {"value": 3.8e-15, "with_the_methods'_highest_and_lowest_ionisation_energies": [3.8e-15, 4.1e-15]}, "kT = 5 eV": {"value": 2.2e-14, "with_the_methods'_highest_and_lowest_ionisation_energies": [2.1e-14, 2.2e-14]}, "kT = 10 eV": {"value": 9.7e-14, "with_the_methods'_highest_and_lowest_ionisation_energies": [9.7e-14, 9.9e-14]}}, "on_G₀W₀'s_levels": {"G₀W₀_levels_[binding_eV,kinetic_eV,electrons,make-up]": [[9.2, 15.4, 2, "34% Si 3p, 33% S 3p"], [9.9, 18.7, 2, "99% S 3p"], [11.2, 15.4, 2, "80% S 3p"], [12.0, 18.7, 2, "78% S 3p"], [13.7, 20.2, 2, "55% S 3p, 28% H 1s"], [14.1, 14.8, 2, "54% S 3p"], [16.4, 14.9, 2, "48% S 3p, 28% Si 3s"], [22.5, 12.4, 2, "70% S 3s"], [23.5, 10.3, 2, "64% S 3s"]], "BEB_cross_section_Å²": {"10 eV": 0.205, "12 eV": 1.18, "15 eV": 3.21, "20 eV": 6.36, "30 eV": 10.1, "50 eV": 12.3, "70 eV": 12.2, "100 eV": 11.2, "200 eV": 8.2, "500 eV": 4.51, "1000 eV": 2.66}, "its_peak": {"eV": 57, "Å²": 12.4}, "BEB_rate_coefficient_for_Maxwellian_electrons_m³_per_s": {"kT = 2 eV": 5.8e-16, "kT = 3 eV": 4.2e-15, "kT = 5 eV": 2.4e-14, "kT = 10 eV": 1.1e-13}, "agreement": "Its first level, at 9.19 eV, is 1% above ωB97M-V's vertical ionisation energy. Its peak is 8% above that on Hartree–Fock's levels, and its rate at kT = 3 eV is 10% above theirs."}, "in_ωB97M-V": {"dipole_moment_D": 1.29, "mean_polarisability_Å³": 11.3}, "atoms_in_ωB97X-D3(BJ)_Å": "Si 0.000 0.000 0.000; S 2.110 0.217 0.171; H 2.363 -1.050 -0.182; S -0.431 2.008 0.558; H -1.757 1.852 0.451", "run_times": ["ωB97X-D3(BJ) relaxations of a neutral species, with its vibrations, and its single points in four functionals and with spin–orbit coupling, and its ions at that structure, its Hartree–Fock orbitals and its dipole in small fields, in PySCF (5 atoms): 154 s on 4 vCPUs (Intel Xeon).", "ωB97X-D3(BJ) single points of a neutral and its cation, with the neutral's Hartree–Fock orbitals and G0W0 levels, in PySCF (5 atoms): 34 s on 4 vCPUs (AMD EPYC)."]}